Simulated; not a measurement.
{"formula": "PdS2", "space_group": "Pbca", "property": "pair of antisites", "of": {"defect": "Pd and S on each other's sites", "charge": 0}, "method": {"name": "r²SCAN+rVV10 supercell, relaxed in a fixed cell", "program": "dft", "known_error": "It wasn't checked against measurement; in seven tests a larger cell changed it by up to 0.34 eV, and may change it by more where the two atoms aren't neighbours or leave their sites."}, "notes": ["Two nearby atoms of unlike elements, from among Pd and S, were exchanged in a supercell of 72 atoms that repeats every 10.8 Å, and all atoms were relaxed in the fixed cell.", "Only the neutral defect was calculated, though in a crystal with a gap a charged one may cost less."], "caution": "Some of these results are doubtful; see the notes after them.", "structure": {"cell": {"a": 5.479, "b": 5.562, "c": 7.512}, "sites": [["Pd", "4a", 0, 0, 0], ["S", "8c", 0.1049, 0.1104, 0.4175]], "relaxed_in": "r²SCAN+rVV10", "starting_structure": "a measured one from the Crystallography Open Database"}, "values": {"energy_to_exchange_two_nearby_atoms_eV": 2.99}, "ground_state": {"method": "r²SCAN+rVV10", "program": "dft", "energy_above_hull_meV_per_atom": 0, "magnetic_order": "none"}, "notes_on_the_results": {"notes": ["The pair is Pd–S (2.33 Å), whose exchange takes 2.99 eV.", "The mean distance to the atoms that were nearest to each site goes from 2.33 to 2.49 Å with S on Pd's site and from 2.25 to 2.43 Å with Pd on S's site. The distances that shorten by 0.4 Å or more, to under 3.6 Å, are 1 Pd–Pd from 3.25 to 2.75 Å, 1 Pd–S from 3.72 to 3.09 Å and 1 Pd–S from 3.92 to 3.14 Å. One Pd atom moves by 0.8 Å.", "The crystal's gap in r²SCAN+rVV10 is 0.07 eV, and the swap leaves 2.0 empty states in it, about 0.0 eV above the valence band (from −0.6 to 0.1 eV in this cell).", "A learned potential (PET-OMat) gave DFT its first guess, and found no other low minimum by pushing the atoms around this pair, leaving aside any in which it goes back. The relaxation kept any symmetry that the pair has, which may be all that stops its atoms from going back.", "The remaining notes are on the crystal's structure and ground state.", "Learned potentials relaxed some other structures of this formula and put them higher, and DFT didn't calculate them, so one may still be lower.", "In r²SCAN+rVV10, a gap as narrow as this crystal's is often half the real one, or less."]}, "run_times": {"this_property": ["The learned potential PET-OMat, relaxations of a supercell with an antisite pair (72 atoms, 1 defect position): 44 s on 16 vCPUs (AMD EPYC).", "r²SCAN+rVV10 relaxation in a fixed cell, 2 runs (72 atoms, 9 k-points): 7.5 min (10 steps) and 7.6 min (4 steps) on 16 vCPUs (AMD EPYC).", "r²SCAN+rVV10 single point, 3 runs (72 atoms): from 2.5 min (36 k-points) to 6.3 min (9 k-points, spin-polarised) on 16 vCPUs (AMD EPYC), summing to 14 min.", "r²SCAN+rVV10 single point, 2 runs (12 atoms): 8 s (54 k-points) and 15 s (216 k-points) on 4 vCPUs (AMD EPYC).", "Together these used 8.0 vCPU-hours.", "Its runs, timed or not, include those on the perfect crystal."]}}